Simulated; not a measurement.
{"fragment": "SiH2Br", "formula": "SiH2Br", "face": "Mo₃Si(110)", "about": "Part of a network of reactions for the thermal atomic layer deposition of Mo3Si on itself. The slab was cut from the crystal at rev-vdW-DF2's lattice (a = 4.891 Å), and is 6.7 Å thick, with its lowest 44% of atoms held and Si outermost. In rev-vdW-DF2 it had the lowest surface energy of 15 endings of 5 low-index faces that aren't polar, each in its smallest cell, at chemical potentials midway between those of the film's equilibria with its two neighbouring solids. In rev-vdW-DF2's tests of this slab with Cl, CO and an adatom, a finer k-mesh than the energies' moved an energy of adsorption by up to 0.008 eV (0.5%), a wider cell (where the site was the same) by 0.005 eV (0.3%), and more held layers by 0.05 eV (3.1%), where the percentages are of those energies' mean size.", "method": "Plane-wave PAW DFT. rev-vdW-DF2 made the structures and vibrations, from starts that learned potentials proposed, and r²SCAN+rVV10, optB88-vdW and RPBE are single points on those structures. optB88-vdW is close kin to rev-vdW-DF2, so their agreement shows little, and RPBE has no dispersion, so it binds large fragments too weakly. A star marks what is adsorbed. Each fragment is alone in its cell on a clean face, where a film that grows is crowded and rough. Energies are electronic, with no zero-point energy unless they say so. The slab is Mo48Si24, with its lowest 32 atoms held, in a cell of 1.35 nm² by 22.5 Å, with a dipole correction. Its k-mesh is 2×2 shifted for structures and 3×3 shifted for energies, which are extrapolated from a Gaussian smearing of 0.2 eV. Each energy had a search for lower electronic states. rev-vdW-DF2's also tested for a magnet, and the other methods have spin only where it found one. Free molecules and solids were relaxed in rev-vdW-DF2 too, in cells and meshes of their own, and each method has one cutoff for them and the slab. Atoms count as bonded within 1.22 times the sum of their covalent radii plus 0.1 Å, and hollows of different stacking aren't told apart. Wavenumbers are with the slab held still, so by the reduced mass the stretch of a bond to one of its atoms is too low, by up to about half where that atom is much the lighter.", "search": "The learned potential PET-MAD relaxed 40 starts, which were made by docking it at random sites. It then tried 16 changes to the lowest. Another learned potential relaxed 96 more starts. DFT relaxed 5 of the proposed structures.", "known_errors": ["Against 9 binding energies of H, O and small molecules on Ru, Rh and Ir, derived from measurements, the mean absolute error was 0.33 eV (29% of the mean size) in rev-vdW-DF2, 0.49 (43%) in r²SCAN+rVV10, 0.33 (29%) in optB88-vdW and 0.29 (25%) in RPBE. In rev-vdW-DF2, all of them were too strong. RPBE's error is mostly that of NH₃ and two alkanes, which it binds too weakly or not at all. In rev-vdW-DF2, 7 differences between them of over 0.2 eV (0.61 on average) were 25% off, and 100% had the right sign. So rev-vdW-DF2 missed our pass mark (0.2 eV and 25%, with differences under 50% off and 85% right in sign). Trends between faces are barely tested. No measured case had a halogen, a precursor or a large ligand, or was on Mo or a compound.", "A random 75 early fragments were searched again, about three times as hard and from another seed. In rev-vdW-DF2 that found a state over 0.1 eV lower (3% of a mean formation energy) in 6 of them, by at most 0.8 eV. The larger ones among them had had about 50 to 65 starts on PET-MAD, where later ones have 112."], "first_starts_that_became_something_else_on_PET-MAD": {"SiH2* + Br*": 3, "SiHBr* + H*": 1}, "formation_energy_eV": {"reaction": "SiH4(g) + HBr(g) → SiH2Br* + 1.5 H2(g)", "rev-vdW-DF2": -2.06, "r²SCAN+rVV10": -2.1, "optB88-vdW": -2.0, "RPBE": -1.4, "range": "0.70 eV, 37% of their mean size (0.10 eV without RPBE)", "signs": "agree"}, "in_rev-vdW-DF2": {"bonded": "Si to 2 Mo and 2 Si; H to 1 Mo", "bonds_to_the_slab_Å": {"Si1–Mo(s)": [2.5, 2.74], "Si1–Si(s)": [2.71, 2.75], "H3–Mo(s)": [1.85]}, "own_bonds_Å": {"Si1–H2": 1.5, "Si1–H3": 1.68, "Si1–Br4": 2.37}, "bader_charge_e": -0.38, "bader_charges_e": {"Si1": 1.38, "H2": -0.61, "H3": -0.55, "Br4": -0.6}, "work_function_eV": {"clean": 4.7, "with_it": 4.98}, "d_band_centre_of_the_bonded_atoms_when_clean_eV": -0.28, "largest_move_of_a_slab_atom_Å": 0.15, "wavenumbers_cm-1": "32 43 98 192 264 332 533 680 697 1239 1438 2099", "poses_and_their_eV_above_it_on_the_structures_mesh": [["Si to 2 Mo and 2 Si; H to 1 Mo", 0.0], ["Si to 2 Mo and 2 Si; H to 1 Mo", 0.02], ["Si to 1 Mo; Br to 1 Mo", 0.17], ["Si to 3 Mo and 1 Si; H to 1 Mo", 0.25]], "structure_Å": "Si1 0.00 0.00 1.65; H2 0.96 0.32 2.76; H3 -0.55 1.57 1.41; Br4 -1.91 -0.54 2.94; Mo(s) 0.29 -1.26 -0.48; Mo(s) -0.51 1.70 -0.44; Si(s) -2.12 -0.45 -0.03; Si(s) 1.93 0.88 -0.03"}, "run_times": ["a search for a fragment's poses with the learned potential PET-MAD (76 atoms): 121 s on 16 vCPUs (AMD EPYC).", "relaxations with a learned potential, and not DFT (76 atoms): 8 s on one shared H100.", "rev-vdW-DF2 relaxation of a slab, 6 runs (72 to 76 atoms): 31 to 171 s each on 16 vCPUs (AMD EPYC).", "rev-vdW-DF2 single point on a slab, with a search for lower electronic states, 3 runs (72 to 76 atoms): 19 to 336 s each on 16 vCPUs (AMD EPYC).", "r²SCAN+rVV10 single point on a slab, with a search for lower electronic states, 2 runs (72 to 76 atoms): 95 to 245 s each on 16 vCPUs (AMD EPYC).", "optB88-vdW single point on a slab, with a search for lower electronic states, 2 runs (72 to 76 atoms): 30 to 71 s each on 16 vCPUs (AMD EPYC).", "RPBE single point on a slab, with a search for lower electronic states, 2 runs (72 to 76 atoms): 39 to 52 s each on 16 vCPUs (AMD EPYC).", "rev-vdW-DF2 force constants of an adsorbate by finite differences in the DFT code (76 atoms): 389 s on 16 vCPUs (AMD EPYC)."]}